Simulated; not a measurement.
{"formula": "CrSeBr", "space_group": "P3m1", "property": "magnetic ordering temperature, exchange couplings and magnons", "method": {"name": "r²SCAN+rVV10 fit to collinear orders' energies, with a classical Monte Carlo", "program": "The DFT code and UppASD 6.0.2", "known_error": "On insulators in our tests, it came within a quarter of the measured ordering temperature for 8 of 17, and was mostly too high."}, "notes": ["The couplings are from the energies of collinear orders, with the relaxed crystal held. 16 runs were made, in cells of up to 12 atoms. The k-meshes have 32 to 98 points.", "The Curie–Weiss temperature is much rougher than an ordering temperature, and can have the wrong sign where couplings compete.", "A coupling's neighbours are the number of such pairs that an atom of its first site has, on average.", "With the same couplings, quantum spins S would have mean-field and Curie–Weiss temperatures (S + 1)/S times as large as these classical ones.", "For Cr, Mn, Fe and Ni, r²SCAN's couplings are about 1.2 to 2.2 times too strong (judging by Alaei et al., arXiv:2504.15764). Classical spins order too low, which partly hides that in the temperature.", "The remaining notes are on the crystal's structure and ground state.", "Without a U, the gap in r²SCAN+rVV10 of a compound with moments on an open d shell can be several times too narrow.", "r²SCAN+rVV10 can choose the wrong magnetic order, or give one to a crystal that really has none."], "caution": "Some of these results are doubtful; see the notes after them.", "structure": {"cell": {"a": 3.606, "c": 6.159}, "sites": [["Cr", "1a", 0, 0, 0], ["Se", "1b", "1/3", "2/3", 0.2175], ["Br", "1c", "2/3", "1/3", 0.7431]], "relaxed_in": "r²SCAN+rVV10", "starting_structure": "a calculated one from the Alexandria database"}, "values": {"curie_temperature_K": 262, "mean_field_temperature_K": 481, "curie_weiss_temperature_K": 481, "model_keeps_the_order": true, "magnon_bandwidth_meV": 118, "spin_wave_stiffness_meV_Å2": 92, "exchange_stiffness_pJ_per_m": 1.6, "mean_spins_with_what_they_induce_μB": {"Cr": 3.0}, "chief_couplings": [{"pair": "Cr–Cr", "distance_Å": 3.61, "neighbours": 6, "J_meV": 20.8}, {"pair": "Cr–Cr", "distance_Å": 6.25, "neighbours": 6, "J_meV": 1.0}, {"pair": "Cr–Cr", "distance_Å": 7.14, "neighbours": 12, "J_meV": 0.09}, {"pair": "Cr–Cr", "distance_Å": 7.21, "neighbours": 6, "J_meV": -1.3}]}, "ground_state": {"method": "r²SCAN+rVV10", "program": "dft", "energy_above_hull_meV_per_atom": 0, "magnetic_order": "ferromagnetic"}, "notes_on_the_results": {"notes": ["They are fitted to E = −Σ J e·e over pairs of unit vectors, so a positive J favours parallel spins. There are 5 couplings, out to 7.2 Å, which take in those of longer bonds. Of the couplings, 1 is too small to tell from none, and taken as none. The fit misses the energies by 0.19 meV per spin, where those energies span 88 meV per spin.", "All of one atom's couplings add up to: Cr +124 meV.", "In the model this order is stable against every small turn, so no spiral, canting or other order lies lower.", "In one direction its order has next to no stiffness, since its layers or chains are hardly coupled or since couplings cancel, and a lone layer or chain of such spins never quite orders. So the Monte Carlo's figure is only an estimate: the temperature at which the order spreads across the finite sample that was simulated, or across one of its layers. Whether and where the real crystal orders would depend on its anisotropy and on quantum fluctuations, which are left out.", "The magnons are from linear spin-wave theory without anisotropy. Their stiffness is the geometric mean of three principal values that run from 13 to 250 meV Å².", "The remaining notes are on the crystal's structure and ground state.", "The gap depends on the magnetic order: on the k-points of the final runs in r²SCAN+rVV10, an order with opposed spins at +0.9 meV per Cr has a gap about 0.3 eV wider than the given order's."]}, "run_times": {"this_property": ["r²SCAN+rVV10 single point, 16 runs (spin-polarised): from 11 s (6 atoms, 98 k-points) to 49 s (12 atoms, 36 k-points) on 4 vCPUs (Intel Xeon), summing to 6.2 min.", "UppASD, classical Heisenberg Monte Carlo temperature scan with the model's ground state and spin waves (1 spin and 15 couplings per cell, supercells of some thousands of spins): 38 s on 16 vCPUs (AMD EPYC).", "Together these used 35 vCPU-minutes."]}}